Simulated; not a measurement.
{"formula": "Y2CuB4O10", "space_group": "P2_1/c", "property": "relaxed structure and formation energy", "method": {"name": "r²SCAN+U (U = 3 eV on Cu)", "program": "dft", "known_error": "On oxides, oxysalts and halides of mono- and divalent Cu in our tests, each left out of the fit of its elements' energies, it missed measured formation enthalpies by 0.02 eV per atom on average. Its competing phases and elements may have used one too. Put on one zero, their energies agreed within 0.13 meV per atom in nine of ten, but about one magnetic run in fifty ended in another state."}, "notes": ["A learned potential took the relaxation's first steps, and DFT finished it. No distortion of lower symmetry was looked for, except any that an order of spins or orbitals brings, so the crystal may be unstable against one.", "The hull is built from a list of measured and predicted phases of these elements, in the same method. Most of those were relaxed by a learned potential and then loosely by DFT, which in a few left the potential's cell as it was.", "The energies of the metals with a U, and of O₂, F₂ and Cl₂, each have a shift that is fitted to measured formation enthalpies.", "A label such as B1 counts that element's sites, in the structure's order.", "Our list of phases has no other structure of this formula, so none was compared.", "In our tests on ten oxides and oxychlorides of divalent Cu, the gap in r²SCAN with a U missed measured ones by 0.4 eV on average, and was from 1.0 too narrow to 0.4 too wide.", "r²SCAN+U can choose the wrong magnetic order, or give one to a crystal that really has none."], "caution": "Some of these results are doubtful; see the notes after them.", "structure": {"cell": {"a": 4.562, "b": 7.259, "c": 9.327, "beta": 90.56}, "sites": [["Y", "4e", 0.0035, 0.1038, 0.6657], ["Cu", "2a", 0, 0, 0], ["B", "4e", 0.4625, 0.734, 0.0824], ["B", "4e", 0.4705, 0.0983, 0.1604], ["O", "4e", 0.2159, 0.5899, 0.3365], ["O", "4e", 0.2332, 0.6123, 0.0429], ["O", "4e", 0.3228, 0.587, 0.6383], ["O", "4e", 0.3418, 0.1677, 0.2979], ["O", "4e", 0.3543, 0.2189, 0.0441]], "relaxed_in": "r²SCAN+U (U = 3 eV on Cu)", "before_relaxation": {"source": "a guess, made by putting other elements into another crystal's structure, and relaxing or resizing it with learned potentials", "space_group": "P2_1/c", "cell": {"a": 4.574, "b": 7.254, "c": 9.301, "beta": 90.62}, "sites": [["Y", "4e", 0.0044, 0.1053, 0.6663], ["Cu", "2a", 0, 0, 0], ["B", "4e", 0.4608, 0.7322, 0.0812], ["B", "4e", 0.4708, 0.0992, 0.1604], ["O", "4e", 0.2159, 0.5891, 0.3363], ["O", "4e", 0.2293, 0.613, 0.0432], ["O", "4e", 0.3212, 0.5858, 0.6364], ["O", "4e", 0.3442, 0.1671, 0.2986], ["O", "4e", 0.3576, 0.2217, 0.0453]]}}, "values": {"formation_energy_eV_per_atom": -2.935, "energy_above_hull_meV_per_atom": 2, "band_gap_eV": 2.16, "gap_is_direct": false, "least_direct_gap_eV": 2.24, "density_g_per_cm3": 4.78, "volume_Å3_per_atom": 9.08, "magnetic_order": "ferromagnetic", "kind_of_order_is_decided_in_this_method": false, "net_moment_μB_per_formula_unit": 1.0, "dimensions_of_bonding": 3, "is_polar": false, "nearest_neighbours_Å": {"B–O": 1.41, "Cu–O": 1.94, "Y–O": 2.21}, "neighbours": {"Y": "8 O at 2.21 to 2.57 Å [1 more O at 3.41 Å]", "Cu": "6 O (2 at 1.94, 2 at 2.05 and 2 at 2.30 Å)", "B1 and B2": "4 O at 1.41 to 1.54 Å", "O1": "1 B at 1.43 Å, 1 Cu at 1.94 Å (B–O–Cu 121°) and 2 Y at 2.33 and 2.44 Å", "O2": "1 B at 1.41 Å and 2 Y at 2.21 and 2.22 Å", "O3": "2 B at 1.52 and 1.54 Å (128° apart), 1 Cu at 2.05 Å and 1 Y at 2.37 Å", "O4": "2 B at 1.50 Å (120° apart) and 2 Y at 2.55 and 2.57 Å", "O5": "2 B at 1.49 Å (121° apart), 1 Cu at 2.30 Å and 1 Y at 2.35 Å"}, "shortest_distances_of_other_pairs_Å": {"Y–Cu": 3.21, "Y–Y": 3.44}, "lowest_mixture_of_other_formulas": [{"formula": "YBO3", "space_group": "Cmcm", "share_of_atoms": 0.588, "formation_energy_eV_per_atom": -3.466, "structure_is_from": "the Materials Project"}, {"formula": "CuB2O4", "space_group": "I-42d", "share_of_atoms": 0.412, "formation_energy_eV_per_atom": -2.182, "structure_is_from": "the Materials Project"}], "energy_above_that_mixture_meV_per_atom": 2}, "notes_on_the_results": {"notes": ["The lowest orders that were compared lie within 1 meV per magnetic atom of each other, so in this method the crystal would order only below about 10 K, if at all, unless other pairs of spins couple more strongly.", "Through its 8 O, Y shares edges with 3 Y, 2 Cu and 2 B, and corners with 8 B. Through its 6 O, Cu shares edges with 4 Y and 2 B, and corners with 6 B. Through its 4 O, B1 shares corners with 6 Y, 2 Cu and 3 B (B–O–B 120 to 128°). Through its 4 O, B2 shares edges with 2 Y and 1 Cu, and corners with 2 Y, 1 Cu and 3 B (B–O–B 120 to 128°).", "The formation energy is relative to hcp Y (ferromagnetic in r²SCAN, unlike the real metal; the moments lower that metal by about 40 meV per Y atom), Cu's fitted energy, α-rhombohedral B and O₂'s fitted energy.", "The relaxed crystal is itself among the listed phases, one built by analogy with a form of Ho₂CuB₄O₁₀.", "The magnetic order is undecided, since the lowest states are too close to rank with confidence.", "Occupations of the d shells' natural orbitals, out of 1 for each spin, with U = 3 eV on Cu: Cu, majority 1.00 × 3, 0.99 × 2 and minority 1.00 × 3, 0.99, 0.33.", "The electrons with a U may settle in several states, and this is the lowest that a search found in this cell.", "The band gap is indirect, from Γ to the zone-boundary point k = (0.5, 0, 0). Both edges of the gap belong to the minority spin. The least direct gap within one spin lies at Γ. Here k is in the reciprocal axes of the conventional cell."]}, "run_times": {"relaxation_and_ground_state": ["The learned potential PET-MAD, first guess at the structure, which DFT may not use (34 atoms): 17 s on 4 vCPUs (AMD EPYC).", "r²SCAN+U single point, 14 runs (spin-polarised): from 11 s (34 atoms, 36 k-points, light settings) to 90 s (68 atoms, 60 k-points) on 16 vCPUs (AMD EPYC), summing to 6.8 min.", "r²SCAN+U single point, 3 runs (34 atoms, light settings): from 14 s (16 k-points, spin-polarised) to 17 s (36 k-points) on 4 vCPUs (AMD EPYC), summing to 45 s.", "r²SCAN+U search for the lowest filling of the orbitals, 2 runs (34 atoms, 8 k-points, spin-polarised, light settings): 15 to 59 s each on 4 vCPUs (AMD EPYC).", "r²SCAN+U relaxation (34 atoms, 36 k-points, spin-polarised, 6 steps): 25 s on 16 vCPUs (AMD EPYC).", "r²SCAN+U single point with band energies, 2 runs (34 atoms, 120 k-points, spin-polarised): 37 s (bands at 89 k-points) and 37 s (bands at 45 k-points) on 16 vCPUs (AMD EPYC).", "Together these used 2.4 vCPU-hours."]}}